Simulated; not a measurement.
{"material": "amorphous SiO₂/largely crystalline HfO₂ with an oxide layer of 50% Ga and 50% In", "family": "dipole layers between amorphous silica and largely crystalline hafnia", "design": {"dopant": "Ga", "codopant": "In", "share": 50}, "added_cations_1e14_per_cm2": {"Ga": 3.63, "In": 3.63}, "method": "Learned potentials made this structure. NEP89 quenched the two films, and PET-MAD relaxed them, and then, with every mass set to 25 u, melted the middle of the stack at 5000 K, held it at 3200 K for 4.5 ps, cooled it to 1400 K in 9 ps and then to 100 K, and relaxed it. r²SCAN at 500 eV (PAW, Γ point, dipole correction) then relaxed it for up to 12 steps, towards 0.12 eV/Å. Atoms tagged 0 stayed where the potentials put them, and those tagged 2 moved as one body. The undoped stacks' and crystalline oxides' values were calculated beforehand in the DFT code, with the same PAW files. A threshold shift is the vacuum step of a blank, which is the same stack with a layer of HfO₂, less this stack's.", "check_against_measurements": "This method missed its check: for six elements, differences between mean shifts were 0.32 V off, where 0.25 was allowed and predicting no change gives 0.44. That supports a large change's direction, and not its size. The other quantities are unchecked. No measured shift was compared for Ga. No measured shift was compared for In.", "limits": "There is no silicon channel, gate metal or fixed charge, and the layer was put at the interface by hand. The potentials have no explicit long-range electrostatics. PET-MAD's energies favour large dipoles more than r²SCAN's do, so it probably exaggerates differences between layers. The slab's free faces can set its gap. The melt's height is fixed by an assumed volume for each oxide, which the added thickness mostly repeats.", "note": "This is one small glass. Its step scatters from glass to glass by 0.6 to 1.2 V, depending on the layer, so only the mean of many is a prediction. A state's shares are as the DFT code divides it among the atoms, and another division would give other shares.", "zero_of_the_shifts": "The blank only adds HfO₂ to HfO₂, which should shift nothing, yet its vacuum step lies 0.26 ± 0.05 V from that of the stack with no layer, for an unknown cause. So the zero of these shifts is unsure by about that much, and those from the blank were mostly more negative than the measured ones. This layer's mean shift is negative from the blank and positive from the stack with no layer, so the calculation doesn't show which way it moves a threshold.", "threshold_shift_of_all_cells_V": {"mean": -0.091, "standard_error": 0.069, "cells": 128, "mean_from_the_stack_with_no_layer": 0.173}, "r2SCAN": {"vacuum_step_hafnia_less_silica_eV": -1.204, "slab_gap_eV": 2.749, "highest_filled_state_shares": {"Si": 0.0, "O": 0.94, "Hf": 0.03, "Ga": 0.02, "In": 0.01}, "lowest_empty_state_shares": {"Si": 0.05, "O": 0.55, "Hf": 0.02, "Ga": 0.03, "In": 0.34}, "threshold_shift_V": -0.729, "largest_force_left_eV_per_angstrom": 0.105, "dopants": {"Ga": {"effective_coordination_number": 3.82, "oxygen_bond_angstrom": 1.832, "share_of_its_oxygens_on_Si": 0.67, "share_of_its_oxygens_on_Hf": 0.27}, "In": {"effective_coordination_number": 4.29, "oxygen_bond_angstrom": 2.129, "share_of_its_oxygens_on_Si": 0.62, "share_of_its_oxygens_on_Hf": 0.44}}, "Si_O_Si_bridges": 39, "oxygens_on_one_Si": 18, "O_O_bonds": 0}, "structure_from_the_learned_potentials": {"cell_angstrom": [10.5, 10.5, 29.0], "elements": "Si O O O O Si Si O O O Si O Si O O Si Si O Si Si O O O O O O O Si O O Si O O O O O O O Si O Si Si O O Si O Si O O O O Si O O O O Si O O O Si O O Si O O Si O O Si Si Si O Hf Hf O O O O O O O O Hf O Hf O O O O O Hf O Hf O Hf O O O O O Hf Hf O O Hf Hf O O O O O Hf Hf O O O O Hf Hf O O O O Hf Hf O O O O Hf Hf O O Hf Hf O Hf Hf O O O Hf O O O O O Ga O O O In Ga O In In O O O O Ga In Ga", "tags": "00000101101101110010101010110010110000110110010101101101111000011010010022122212111111222121212112212111221211122211112212211211122222211221221111111111111111111111", "positions_angstrom": [[2.89, 8.423, 6.041], [7.888, 6.806, 6.39], [8.286, 2.009, 7.368], [9.665, 8.575, 5.894], [4.387, 8.602, 5.466], [6.982, 1.304, 15.248], [6.776, 9.222, 8.923], [5.995, 1.81, 10.887], [0.793, 5.295, 13.309], [8.072, 8.752, 8.059], [7.431, 6.496, 15.963], [7.592, 4.706, 10.907], [1.938, 3.24, 7.108], [7.714, 10.401, 9.768], [10.035, 5.511, 10.994], [8.623, 5.723, 10.216], [1.843, 8.073, 8.583], [3.144, 2.26, 6.629], [6.491, 7.575, 11.251], [1.388, 6.0, 6.583], [4.023, 0.216, 10.555], [4.971, 0.527, 5.876], [8.044, 1.15, 16.45], [1.742, 9.541, 5.684], [3.407, 9.16, 12.368], [8.966, 5.626, 8.578], [5.913, 8.339, 9.928], [3.998, 5.664, 11.813], [0.643, 9.047, 8.041], [0.4, 2.81, 6.804], [9.184, 0.769, 10.051], [2.182, 4.626, 6.346], [10.499, 0.094, 14.061], [2.859, 6.006, 15.239], [7.006, 9.18, 5.631], [5.868, 2.868, 6.321], [1.496, 6.551, 8.115], [10.315, 5.756, 6.286], [0.482, 10.244, 12.49], [6.585, 8.68, 12.392], [8.16, 8.385, 6.465], [3.369, 0.243, 12.071], [4.413, 1.041, 13.04], [10.125, 0.452, 6.414], [8.85, 5.644, 6.954], [9.539, 3.508, 12.91], [0.329, 9.528, 6.504], [2.093, 8.191, 10.172], [4.987, 1.571, 8.38], [8.697, 2.139, 10.666], [3.355, 5.116, 10.417], [9.874, 1.693, 7.385], [9.936, 10.473, 11.278], [0.892, 8.662, 12.478], [2.157, 7.042, 5.606], [1.806, 0.691, 12.231], [2.288, 8.127, 11.795], [3.552, 2.629, 10.478], [5.432, 6.377, 11.623], [5.635, 9.435, 7.796], [4.702, 1.822, 6.787], [6.578, 3.609, 8.682], [3.113, 8.473, 7.658], [0.097, 4.475, 12.116], [8.558, 7.719, 16.014], [1.97, 3.516, 8.693], [2.454, 3.774, 10.203], [10.328, 1.296, 8.87], [8.047, 4.34, 6.49], [4.646, 1.595, 9.955], [7.188, 3.207, 7.212], [5.518, 9.542, 6.183], [3.577, 2.256, 21.706], [0.076, 0.786, 23.099], [1.926, 7.66, 17.908], [7.072, 2.256, 21.711], [5.321, 4.743, 23.476], [5.327, 7.184, 23.527], [5.302, 8.992, 19.902], [5.328, 9.993, 23.472], [7.214, 0.132, 14.185], [7.101, 3.316, 17.876], [8.886, 8.931, 19.924], [3.596, 10.388, 19.31], [2.325, 2.971, 14.69], [0.118, 5.146, 19.448], [0.073, 4.784, 21.519], [0.071, 7.507, 21.714], [0.081, 10.035, 21.515], [8.815, 0.942, 19.105], [1.829, 9.99, 23.47], [5.308, 7.766, 18.188], [3.574, 4.784, 21.521], [3.628, 5.084, 19.439], [0.074, 2.258, 21.713], [7.18, 4.803, 19.354], [1.739, 8.933, 19.624], [3.574, 7.505, 21.716], [8.822, 4.743, 23.475], [7.654, 5.97, 17.529], [7.079, 7.503, 21.708], [1.811, 2.482, 18.257], [8.865, 7.603, 18.258], [8.787, 6.181, 19.732], [1.828, 1.932, 23.523], [3.577, 0.786, 23.098], [5.114, 2.577, 17.699], [8.82, 7.188, 23.534], [7.073, 8.793, 18.048], [8.843, 3.625, 19.809], [9.424, 3.247, 15.675], [3.58, 10.03, 21.516], [7.075, 6.037, 23.103], [8.823, 3.373, 22.001], [5.314, 3.658, 19.77], [0.429, 1.417, 17.103], [5.514, 6.193, 19.417], [0.162, 3.772, 17.989], [7.073, 0.788, 23.102], [8.824, 8.623, 21.999], [5.569, 0.927, 19.042], [1.822, 4.74, 23.475], [8.828, 9.996, 23.467], [7.644, 5.502, 14.748], [8.992, 2.512, 17.67], [1.824, 8.621, 21.999], [10.088, 9.239, 17.726], [1.687, 0.964, 19.597], [3.444, 1.297, 17.834], [5.322, 1.936, 23.529], [5.323, 3.375, 22.001], [5.327, 8.621, 22.0], [1.818, 7.182, 23.529], [7.075, 10.033, 21.518], [0.07, 6.036, 23.104], [7.124, 10.259, 19.439], [1.843, 3.669, 19.939], [1.825, 3.374, 21.999], [3.571, 6.035, 23.106], [3.409, 3.782, 17.927], [8.822, 1.936, 23.528], [7.076, 4.781, 21.52], [0.032, 10.272, 19.371], [7.97, 7.138, 10.7], [6.923, 2.685, 14.268], [5.041, 3.997, 16.003], [1.255, 3.63, 11.284], [3.702, 8.972, 17.914], [4.359, 5.681, 16.082], [3.672, 6.448, 17.73], [1.512, 8.364, 16.136], [1.935, 6.181, 19.576], [0.478, 2.057, 15.016], [7.244, 3.095, 10.27], [0.114, 6.636, 17.958], [4.569, 2.783, 14.334], [6.396, 0.186, 12.344], [3.943, 4.502, 12.996], [5.823, 6.959, 16.159], [2.857, 6.725, 12.293], [5.478, 1.45, 15.936], [8.369, 3.895, 14.29], [10.213, 9.033, 15.599], [2.303, 4.79, 14.09]]}, "structure_after_r2SCAN": {"cell_angstrom": [10.5, 10.5, 29.0], "elements": "Si O O O O Si Si O O O Si O Si O O Si Si O Si Si O O O O O O O Si O O Si O O O O O O O Si O Si Si O O Si O Si O O O O Si O O O O Si O O O Si O O Si O O Si O O Si Si Si O Hf Hf O O O O O O O O Hf O Hf O O O O O Hf O Hf O Hf O O O O O Hf Hf O O Hf Hf O O O O O Hf Hf O O O O Hf Hf O O O O Hf Hf O O O O Hf Hf O O Hf Hf O Hf Hf O O O Hf O O O O O Ga O O O In Ga O In In O O O O Ga In Ga", "tags": "00000101101101110010101010110010110000110110010101101101111000011010010022122212111111222121212112212111221211122211112212211211122222211221221111111111111111111111", "positions_angstrom": [[2.89, 8.423, 6.041], [7.888, 6.806, 6.39], [8.286, 2.009, 7.368], [9.665, 8.575, 5.894], [4.387, 8.602, 5.466], [7.237, 1.564, 15.02], [6.776, 9.222, 8.923], [6.046, 1.938, 10.897], [0.869, 5.448, 13.273], [8.072, 8.752, 8.059], [7.792, 6.916, 15.244], [7.796, 4.686, 10.949], [1.938, 3.24, 7.108], [7.682, 10.413, 9.754], [10.198, 5.64, 10.894], [8.728, 5.772, 10.213], [1.843, 8.073, 8.583], [3.144, 2.26, 6.629], [6.592, 7.629, 11.263], [1.388, 6.0, 6.583], [4.336, 0.108, 10.506], [4.971, 0.527, 5.876], [8.058, 1.51, 16.44], [1.742, 9.541, 5.684], [3.541, 9.046, 12.311], [8.966, 5.626, 8.578], [5.968, 8.283, 9.911], [4.146, 5.653, 11.608], [0.643, 9.047, 8.041], [0.4, 2.81, 6.804], [9.186, 0.733, 9.994], [2.182, 4.626, 6.346], [10.666, 0.381, 13.668], [3.171, 6.34, 14.719], [7.006, 9.18, 5.631], [5.868, 2.868, 6.321], [1.496, 6.551, 8.115], [10.315, 5.756, 6.286], [0.656, 10.323, 12.205], [6.697, 8.78, 12.353], [8.16, 8.385, 6.465], [3.592, 0.119, 11.97], [4.55, 0.973, 12.961], [10.125, 0.452, 6.414], [8.85, 5.644, 6.954], [9.85, 3.512, 12.672], [0.329, 9.528, 6.504], [2.078, 8.287, 10.148], [4.987, 1.571, 8.38], [8.678, 2.026, 10.747], [3.712, 5.028, 10.163], [9.874, 1.693, 7.385], [10.052, 10.348, 11.047], [0.993, 8.711, 12.467], [2.157, 7.042, 5.606], [2.034, 0.608, 11.864], [2.362, 8.101, 11.739], [3.542, 2.488, 10.442], [5.557, 6.416, 11.645], [5.635, 9.435, 7.796], [4.702, 1.822, 6.787], [6.578, 3.609, 8.682], [3.113, 8.473, 7.658], [0.319, 4.635, 12.002], [8.912, 8.122, 15.205], [1.97, 3.516, 8.693], [2.654, 3.78, 10.112], [10.328, 1.296, 8.87], [8.047, 4.34, 6.49], [4.751, 1.576, 9.953], [7.188, 3.207, 7.212], [5.518, 9.542, 6.183], [3.985, 2.966, 20.934], [0.484, 1.496, 22.327], [2.359, 8.306, 17.198], [7.48, 2.966, 20.938], [5.729, 5.454, 22.704], [5.735, 7.895, 22.754], [5.728, 9.628, 19.109], [5.736, 10.703, 22.7], [7.558, 0.297, 14.091], [7.447, 3.981, 17.256], [9.266, 9.588, 19.111], [3.982, 11.038, 18.595], [2.464, 3.18, 14.623], [0.522, 5.807, 18.661], [0.481, 5.494, 20.746], [0.479, 8.217, 20.941], [0.489, 10.745, 20.742], [9.243, 1.616, 18.702], [2.237, 10.7, 22.698], [5.693, 8.428, 17.407], [3.982, 5.495, 20.748], [4.012, 5.781, 18.702], [0.482, 2.969, 20.94], [7.551, 5.524, 18.632], [2.15, 9.614, 18.864], [3.982, 8.215, 20.944], [9.23, 5.454, 22.702], [8.051, 6.529, 16.832], [7.487, 8.213, 20.935], [2.178, 3.123, 17.549], [9.244, 8.23, 17.514], [9.205, 6.852, 18.999], [2.236, 2.642, 22.75], [3.985, 1.496, 22.325], [5.484, 3.218, 17.171], [9.228, 7.898, 22.761], [7.471, 9.37, 17.224], [9.258, 4.324, 19.062], [9.497, 3.424, 15.245], [3.988, 10.74, 20.743], [7.483, 6.747, 22.331], [9.231, 4.084, 21.229], [5.674, 4.347, 19.05], [0.642, 1.864, 16.774], [5.918, 6.866, 18.663], [0.528, 4.393, 17.224], [7.481, 1.498, 22.329], [9.232, 9.334, 21.226], [5.899, 1.586, 18.471], [2.23, 5.45, 22.702], [9.236, 10.706, 22.694], [7.992, 5.809, 14.115], [9.306, 3.115, 17.277], [2.232, 9.331, 21.226], [10.53, 9.766, 16.919], [2.11, 1.643, 18.937], [3.8, 1.964, 17.167], [5.73, 2.647, 22.756], [5.731, 4.086, 21.229], [5.735, 9.332, 21.227], [2.226, 7.892, 22.756], [7.483, 10.743, 20.746], [0.478, 6.746, 22.332], [7.545, 10.93, 18.56], [2.224, 4.371, 19.166], [2.233, 4.084, 21.226], [3.979, 6.745, 22.334], [3.793, 4.46, 17.225], [9.23, 2.646, 22.756], [7.484, 5.491, 20.747], [0.46, 10.95, 18.527], [8.063, 7.162, 10.723], [7.182, 2.806, 13.854], [5.427, 4.402, 15.348], [1.535, 3.848, 11.259], [4.099, 9.634, 17.158], [4.761, 6.112, 15.433], [4.086, 7.097, 17.002], [2.095, 8.882, 15.355], [2.316, 6.872, 18.827], [0.558, 2.296, 14.565], [7.338, 3.125, 10.244], [0.514, 7.247, 17.15], [4.712, 2.882, 14.015], [6.66, 0.313, 12.28], [4.02, 4.474, 12.739], [6.196, 7.39, 15.406], [2.877, 6.616, 11.96], [5.696, 1.771, 15.545], [8.502, 4.095, 13.842], [10.696, 9.057, 14.866], [2.458, 4.946, 13.934]]}, "run_times": ["melt and quench of 2 cells with the learned potential PET-MAD, 64 runs (164 atoms): 2,065 to 4,685 s each on 4 vCPUs (AMD EPYC, Intel Xeon).", "r²SCAN relaxation, 128 runs (164 atoms): 97 to 764 s each on 16 vCPUs (AMD EPYC, Intel Xeon).", "HSE06 single point, 4 runs (164 atoms): 404 to 773 s each on 16 vCPUs (AMD EPYC, Intel Xeon)."]}